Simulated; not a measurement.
{"material": "amorphous SiO₂/largely crystalline HfO₂ with an oxide layer of 50% Pm and 50% Sm, at 10.9×10¹⁴ cations/cm²", "family": "thinner and thicker dipole layers between amorphous silica and largely crystalline hafnia", "design": {"dopant": "Pm", "codopant": "Sm", "share": 50, "cations": 12}, "added_cations_1e14_per_cm2": {"Pm": 5.44, "Sm": 5.44}, "method": "Learned potentials made this structure. NEP89 quenched the two films, and PET-MAD relaxed them, and then, with every mass set to 25 u, melted the middle of the stack at 5000 K, held it at 3200 K for 4.5 ps, cooled it to 1400 K in 9 ps and then to 100 K, and relaxed it. r²SCAN in our DFT code at 500 eV (PAW, Γ point, dipole correction) then relaxed it for up to 12 steps, towards 0.12 eV/Å. Atoms tagged 0 stayed where the potentials put them, and those tagged 2 moved as one body. The undoped stacks' and crystalline oxides' values were calculated beforehand in our DFT code, with the same PAW files. A threshold shift is the vacuum step of a blank, which is the same stack with a layer of HfO₂, less this stack's. The learned potential is poor for open 4f shells, so it melted La in place of Pm, and only the DFT relaxation tells the two apart. There Pm is trivalent, with its 4f electrons held in the core, so their levels are left out of the gap. The learned potential is poor for open 4f shells, so it melted Y in place of Sm, and only the DFT relaxation tells the two apart. There Sm is trivalent, with its 4f electrons held in the core, so their levels are left out of the gap. The blank's layer has as many cations as this one. What HSE06 adds to the blank is taken from a blank with eight. No cell was tested for whether bonds still join the silica to the hafnia.", "check_against_measurements": "At this dose the method failed its check. With La, Al and Y, mean shifts from the blank were 0.37 V off, where predicting no shift gives 0.29, though the three came out in the measured order. From the stack with no layer, which wasn't the check's zero, they were 0.20 V off. The measured values were interpolated or scaled from other doses, and the other elements and quantities are unchecked at this one. No measured shift was compared for Pm. No measured shift was compared for Sm.", "limits": "There is no silicon channel, gate metal or fixed charge, and the layer was put at the interface by hand. The potentials have no explicit long-range electrostatics. PET-MAD's energies favour large dipoles more than r²SCAN's do, so it probably exaggerates differences between layers. The slab's free faces can set its gap. The melt's height is fixed by an assumed volume for each oxide, which the added thickness mostly repeats.", "note": "This is one small glass. Its step scatters from glass to glass by 0.6 to 1.2 V, depending on the layer, so only the mean of many is a prediction. A state's shares are as our DFT code divides it among the atoms, and another division would give other shares.", "caution": "Some of these results are doubtful; see the notes after them.", "zero_of_the_shifts": "The blank only adds HfO₂ to HfO₂, which should shift nothing, yet its vacuum step lies 0.41 ± 0.05 V from that of the stack with no layer, for an unknown cause. So the zero of these shifts is unsure by about that much, and those from the blank were mostly more negative than the measured ones.", "threshold_shift_of_all_cells_V": {"mean": -0.766, "standard_error": 0.071, "cells": 128, "mean_from_the_stack_with_no_layer": -0.356}, "r2SCAN": {"vacuum_step_hafnia_less_silica_eV": -0.375, "slab_gap_eV": 4.094, "highest_filled_state_shares": {"O": 0.94, "Si": 0.01, "Hf": 0.02, "Pm": 0.02, "Sm": 0.01}, "lowest_empty_state_shares": {"O": 0.66, "Si": 0.22, "Hf": 0.04, "Pm": 0.03, "Sm": 0.04}, "threshold_shift_V": -0.964, "largest_force_left_eV_per_angstrom": 1.247, "dopants": {"Pm": {"effective_coordination_number": 5.56, "oxygen_bond_angstrom": 2.403, "share_of_its_oxygens_on_Si": 0.5, "share_of_its_oxygens_on_Hf": 0.53}, "Sm": {"effective_coordination_number": 5.79, "oxygen_bond_angstrom": 2.368, "share_of_its_oxygens_on_Si": 0.68, "share_of_its_oxygens_on_Hf": 0.35}}, "Si_O_Si_bridges": 36, "oxygens_on_one_Si": 24, "O_O_bonds": 0}, "structure_from_the_learned_potentials": {"cell_angstrom": [10.5, 10.5, 31.0], "elements": "O O O O O O O O O O Si O O Si O Si O Si Si Si O O Si O Si Si O O O O O O O O O Si Si Si Si O O O O Si Si Si Si O O O O O O Si O Si Si Si O Si Si O O O Si O O O O O O O Hf O O Hf O O O Hf Hf O Hf O Hf Hf Hf Hf O Hf O O Hf O O O Hf Hf Hf O O O O O O O O O O O O Hf Hf O Hf Hf O O O Hf O O Hf O O O O O Hf O O O O O O Hf O O Hf O O O O Hf O Pm Sm O Sm O O Pm O O O O O Sm Sm Pm O O Pm O Pm O O Sm Sm O O Pm O O", "tags": "000000101001100110010111001110000001011111110011010100101011101010111111111211222211112211212122112222211112221211221211111121212122122122112222111111111111111111111111111111", "positions_angstrom": [[5.554, 1.892, 6.38], [6.562, 4.452, 5.871], [10.26, 9.547, 7.817], [0.335, 1.472, 8.936], [4.855, 10.169, 7.744], [3.696, 0.195, 5.403], [2.437, 8.571, 12.088], [0.95, 10.071, 5.49], [0.846, 2.652, 14.374], [6.982, 8.707, 7.845], [5.445, 3.518, 6.674], [5.014, 8.504, 13.061], [5.708, 10.101, 15.53], [2.313, 3.588, 6.307], [0.058, 5.784, 8.082], [4.315, 6.362, 9.658], [1.183, 7.255, 10.024], [0.138, 5.9, 6.468], [1.889, 1.726, 8.539], [3.762, 7.657, 12.571], [4.656, 7.613, 8.649], [2.896, 5.703, 9.032], [8.675, 9.472, 17.168], [8.106, 4.025, 9.928], [2.177, 0.62, 5.864], [10.296, 10.442, 9.146], [5.832, 5.209, 14.763], [3.289, 3.987, 11.274], [7.386, 10.344, 12.054], [8.821, 9.131, 5.786], [3.919, 3.954, 6.216], [5.776, 3.847, 8.264], [0.394, 7.495, 6.118], [2.238, 0.575, 7.472], [6.264, 9.827, 5.604], [4.675, 9.141, 16.371], [7.304, 8.705, 6.232], [3.634, 2.366, 11.162], [1.248, 5.826, 9.269], [8.31, 7.574, 13.393], [8.754, 0.039, 9.789], [5.774, 5.554, 9.953], [9.093, 1.145, 13.616], [1.154, 8.45, 11.104], [7.601, 5.665, 6.314], [6.919, 4.729, 9.068], [7.606, 9.658, 10.617], [4.076, 6.813, 11.181], [7.612, 5.646, 7.936], [3.337, 6.449, 13.57], [9.173, 5.46, 5.867], [9.7, 3.245, 11.796], [2.057, 3.175, 7.855], [10.387, 9.056, 6.274], [0.778, 9.779, 10.267], [5.102, 0.3, 6.26], [6.968, 4.036, 14.84], [5.566, 8.991, 8.61], [0.538, 4.69, 10.228], [10.305, 1.373, 14.626], [9.486, 4.448, 10.796], [7.103, 7.134, 5.777], [7.144, 3.786, 13.212], [1.957, 2.213, 5.441], [8.942, 7.378, 11.955], [1.336, 4.87, 5.957], [6.091, 9.572, 10.012], [4.893, 7.549, 16.315], [2.816, 1.656, 12.369], [9.102, 5.863, 11.463], [2.982, 1.741, 9.756], [8.179, 8.147, 10.75], [2.865, 4.984, 21.475], [1.494, 9.654, 21.653], [4.589, 4.168, 17.553], [0.972, 7.164, 24.064], [4.944, 9.668, 17.957], [4.177, 9.817, 21.005], [7.971, 5.799, 25.54], [9.722, 4.499, 25.169], [4.474, 1.915, 24.067], [4.474, 5.796, 25.536], [9.916, 5.877, 21.422], [7.928, 2.949, 18.195], [0.544, 2.921, 20.398], [7.682, 2.884, 20.247], [6.22, 9.748, 25.166], [6.224, 4.503, 25.167], [1.762, 0.736, 19.522], [6.458, 8.885, 19.057], [6.22, 8.276, 23.774], [0.925, 4.388, 21.768], [0.971, 1.914, 24.068], [1.226, 6.971, 21.939], [0.97, 8.604, 25.589], [7.97, 0.546, 25.544], [1.047, 6.585, 18.35], [9.443, 1.648, 17.931], [9.72, 9.75, 25.167], [2.723, 3.025, 23.783], [9.722, 3.026, 23.781], [7.969, 8.605, 25.586], [4.475, 3.356, 25.594], [9.66, 1.985, 16.012], [0.531, 2.98, 18.282], [0.874, 1.652, 21.947], [2.41, 5.547, 19.59], [4.468, 0.546, 25.539], [9.722, 8.275, 23.777], [2.722, 8.277, 23.777], [7.714, 0.204, 17.697], [7.971, 7.164, 24.062], [2.723, 8.234, 21.09], [6.02, 7.106, 19.612], [4.471, 7.164, 24.062], [2.723, 4.499, 25.169], [7.229, 9.619, 20.714], [0.972, 5.795, 25.537], [3.195, 9.668, 15.969], [6.068, 5.96, 21.343], [10.169, 6.949, 19.798], [3.129, 1.889, 17.105], [2.822, 3.575, 18.18], [2.646, 3.067, 20.279], [7.973, 3.356, 25.594], [4.229, 6.997, 21.844], [9.719, 5.747, 23.582], [6.118, 1.611, 19.793], [7.972, 1.913, 24.069], [4.748, 4.491, 21.554], [0.971, 3.353, 25.597], [2.714, 0.498, 23.582], [8.019, 6.669, 21.912], [2.722, 5.748, 23.583], [9.717, 0.497, 23.584], [2.691, 0.862, 21.275], [4.471, 8.604, 25.59], [6.219, 0.498, 23.583], [5.95, 0.539, 21.48], [6.902, 4.691, 20.032], [0.969, 0.545, 25.541], [6.223, 5.748, 23.579], [6.224, 3.026, 23.78], [2.72, 9.751, 25.167], [3.5, 3.802, 14.181], [5.709, 1.752, 17.335], [4.995, 4.498, 12.68], [6.374, 2.646, 15.422], [1.903, 9.906, 17.765], [7.697, 1.71, 21.944], [10.091, 10.114, 17.759], [1.55, 4.276, 12.849], [4.413, 1.73, 22.004], [2.242, 8.226, 19.191], [1.056, 7.928, 16.862], [9.36, 4.141, 20.484], [9.872, 5.694, 17.529], [10.454, 4.304, 15.974], [7.847, 2.068, 12.154], [7.677, 5.608, 17.925], [8.214, 4.592, 15.713], [0.806, 0.115, 14.872], [9.79, 10.183, 21.367], [9.438, 1.561, 19.991], [3.005, 1.347, 14.61], [10.44, 8.074, 12.134], [8.697, 9.106, 15.611], [3.943, 5.583, 15.737], [6.899, 9.189, 13.942], [5.256, 2.434, 11.494], [0.485, 5.709, 14.407], [0.218, 8.029, 14.761], [8.011, 8.19, 17.971], [1.992, 5.019, 16.981]]}, "structure_after_r2SCAN": {"cell_angstrom": [10.5, 10.5, 31.0], "elements": "O O O O O O O O O O Si O O Si O Si O Si Si Si O O Si O Si Si O O O O O O O O O Si Si Si Si O O O O Si Si Si Si O O O O O O Si O Si Si Si O Si Si O O O Si O O O O O O O Hf O O Hf O O O Hf Hf O Hf O Hf Hf Hf Hf O Hf O O Hf O O O Hf Hf Hf O O O O O O O O O O O O Hf Hf O Hf Hf O O O Hf O O Hf O O O O O Hf O O O O O O Hf O O Hf O O O O Hf O Pm Sm O Sm O O Pm O O O O O Sm Sm Pm O O Pm O Pm O O Sm Sm O O Pm O O", "tags": "000000101001100110010111001110000001011111110011010100101011101010111111111211222211112211212122112222211112221211221211111121212122122122112222111111111111111111111111111111", "positions_angstrom": [[5.554, 1.892, 6.38], [6.562, 4.452, 5.871], [10.26, 9.547, 7.817], [0.335, 1.472, 8.936], [4.855, 10.169, 7.744], [3.696, 0.195, 5.403], [2.37, 8.564, 12.061], [0.95, 10.071, 5.49], [0.357, 2.528, 14.249], [6.982, 8.707, 7.845], [5.445, 3.518, 6.674], [4.882, 8.36, 13.126], [5.258, 10.213, 15.532], [2.313, 3.588, 6.307], [0.058, 5.784, 8.082], [4.293, 6.375, 9.673], [1.074, 7.243, 10.09], [0.138, 5.9, 6.468], [1.889, 1.726, 8.539], [3.607, 7.596, 12.584], [4.656, 7.613, 8.649], [2.846, 5.726, 9.07], [8.053, 9.453, 17.279], [8.078, 4.031, 9.955], [2.177, 0.62, 5.864], [10.296, 10.442, 9.146], [5.38, 5.169, 14.996], [2.946, 3.84, 11.422], [7.248, 10.473, 11.916], [8.821, 9.131, 5.786], [3.919, 3.954, 6.216], [5.776, 3.847, 8.264], [0.394, 7.495, 6.118], [2.238, 0.575, 7.472], [6.264, 9.827, 5.604], [4.195, 9.223, 16.248], [7.304, 8.705, 6.232], [3.471, 2.288, 11.253], [1.195, 5.842, 9.313], [8.124, 7.706, 13.371], [8.72, 0.067, 9.682], [5.752, 5.571, 9.912], [8.524, 1.048, 13.786], [1.051, 8.445, 11.163], [7.601, 5.665, 6.314], [6.919, 4.729, 9.068], [7.58, 9.727, 10.544], [4.025, 6.754, 11.206], [7.612, 5.646, 7.936], [3.073, 6.355, 13.495], [9.173, 5.46, 5.867], [9.576, 3.372, 11.932], [2.057, 3.175, 7.855], [10.387, 9.056, 6.274], [0.693, 9.769, 10.311], [5.102, 0.3, 6.26], [6.506, 3.998, 15.094], [5.566, 8.991, 8.61], [0.437, 4.724, 10.27], [9.818, 1.299, 14.685], [9.404, 4.526, 10.863], [7.103, 7.134, 5.777], [6.878, 3.85, 13.485], [1.957, 2.213, 5.441], [8.832, 7.464, 11.973], [1.336, 4.87, 5.957], [6.048, 9.596, 9.99], [4.486, 7.653, 16.396], [2.772, 1.406, 12.396], [8.963, 5.935, 11.479], [2.931, 1.712, 9.777], [8.18, 8.231, 10.718], [2.108, 5.146, 21.511], [0.607, 9.76, 21.513], [3.875, 3.856, 17.635], [0.134, 7.242, 24.054], [4.23, 9.812, 17.866], [3.382, 9.872, 20.93], [7.134, 5.876, 25.53], [8.885, 4.577, 25.159], [3.637, 1.993, 24.058], [3.637, 5.873, 25.527], [9.117, 5.931, 21.416], [7.187, 2.917, 18.201], [-0.189, 3.065, 20.37], [6.898, 2.96, 20.208], [5.383, 9.825, 25.156], [5.387, 4.58, 25.157], [1.287, 1.16, 19.403], [5.659, 8.951, 19.046], [5.383, 8.353, 23.765], [0.147, 4.524, 21.75], [0.134, 1.991, 24.059], [0.258, 7.144, 21.948], [0.133, 8.682, 25.58], [7.132, 0.624, 25.534], [0.539, 6.759, 18.277], [8.679, 1.645, 17.934], [8.882, 9.827, 25.158], [1.885, 3.102, 23.773], [8.885, 3.103, 23.771], [7.131, 8.682, 25.577], [3.638, 3.433, 25.584], [9.25, 1.927, 16.073], [-0.295, 3.132, 18.238], [0.097, 1.766, 21.908], [1.707, 6.127, 19.881], [3.631, 0.624, 25.529], [8.885, 8.352, 23.767], [1.884, 8.354, 23.767], [7.036, 0.186, 17.692], [7.134, 7.241, 24.052], [1.877, 8.248, 21.048], [5.172, 7.233, 19.667], [3.634, 7.241, 24.053], [1.886, 4.577, 25.16], [6.476, 9.722, 20.662], [0.135, 5.872, 25.528], [2.759, 9.653, 15.668], [5.272, 6.033, 21.34], [9.417, 6.656, 19.564], [2.433, 1.678, 16.912], [2.088, 3.298, 18.157], [1.851, 3.484, 20.184], [7.135, 3.434, 25.584], [3.452, 7.096, 21.908], [8.882, 5.824, 23.572], [5.313, 1.69, 19.762], [7.135, 1.99, 24.059], [3.963, 4.565, 21.577], [0.134, 3.431, 25.587], [1.877, 0.575, 23.573], [7.213, 6.754, 21.889], [1.884, 5.826, 23.573], [8.88, 0.575, 23.574], [1.905, 0.844, 21.27], [3.634, 8.681, 25.58], [5.382, 0.575, 23.573], [5.155, 0.619, 21.446], [6.15, 4.78, 20.031], [0.131, 0.622, 25.532], [5.386, 5.825, 23.57], [5.387, 3.104, 23.77], [1.883, 9.828, 25.158], [3.015, 3.729, 14.347], [5.065, 1.722, 17.323], [4.648, 4.52, 12.839], [5.911, 2.558, 15.496], [1.381, 10.106, 17.543], [6.904, 1.785, 21.916], [9.441, 10.089, 17.894], [1.254, 4.274, 12.989], [3.569, 1.777, 21.984], [1.266, 8.518, 19.2], [0.97, 7.912, 16.691], [8.59, 4.201, 20.4], [9.454, 6.322, 16.972], [9.976, 4.281, 16.006], [7.549, 2.221, 12.13], [7.514, 5.809, 18.187], [7.675, 4.557, 16.086], [0.292, 0.039, 15.016], [8.943, 10.388, 21.388], [8.739, 1.612, 19.98], [2.474, 1.277, 14.564], [10.351, 8.089, 12.22], [8.204, 9.024, 15.748], [3.417, 5.646, 15.892], [6.669, 9.444, 13.956], [5.085, 2.484, 11.527], [0.177, 5.7, 14.432], [-0.354, 7.896, 14.932], [7.319, 8.207, 18.09], [1.436, 5.016, 17.252]]}, "notes_on_the_results": {"known_limit": "Where our DFT code holds a lanthanide's 4f shell in the core, it uses pslibrary's PAW files with an added f projector. That projector was set by agreement with VASP, so a repeat in VASP isn't wholly independent. "}, "run_times": ["melt and quench of 2 cells with the learned potential PET-MAD, 64 runs (174 atoms): 3,325 to 5,804 s each on 4 vCPUs (AMD EPYC, Intel Xeon).", "r²SCAN relaxation in our DFT code, 128 runs (174 atoms): 193 to 1,130 s each on 16 vCPUs (AMD EPYC, Intel Xeon).", "HSE06 single point in our DFT code, 4 runs (174 atoms): 570 to 1,102 s each on 16 vCPUs (AMD EPYC, Intel Xeon)."]}